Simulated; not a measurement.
{"what": "The least recoil energy that knocks HfCl off a surface, as in sputtering and in the ion step of plasma atomic layer etching", "surface": "chlorinated monoclinic HfO₂(-111), with 2.3 terminal Cl and 6.9 bridging Cl per nm²", "kick": "It's given to the group HfCl, led by its Hf, along the outward normal. All its atoms get the same velocity, whereas a real collision usually hits one. Of a recoil of the Hf alone, only 83% would be the motion of the group as a whole, so its threshold could be quite different.", "series": "Other records change the material, its ending, the modifier, its coverage, the kicked atoms or the angle.", "method": "Born–Oppenheimer molecular dynamics in plane-wave PAW DFT, with r²SCAN in VASP, a cutoff of 400 eV and no dipole correction. It has Γ alone, Gaussian smearing of 0.08 eV, whose free energy it follows, and the PAW files Cl, Hf_pv and O.", "search": "The kicked atoms are given one common velocity, and the rest start still, at 0 K. Velocity Verlet moves them on VASP's forces, with no thermostat and a time step that keeps each move under about 0.1 Å. As bonds stretch, the electrons are solved again from spin-polarised starts, and a lower state is taken. A trial near the threshold then goes back to about where that state became the lower. The energy that it still gains is added to the outward motion of the kicked atoms and their ligands. A trial ends once the leading atom has turned back, or has come clear, with whatever it carries, by 2.5 Å more than the covalent radii's sum and at least 4 Å, or by 0.8 Å less once it's over the whole slab and pulled by under 0.2 eV/Å. One that does neither in 1.6 ps or 700 steps, or that nears the slab's next image, counts as not leaving. One that is clear counts as leaving if it has energy to spare. That is its kinetic energy along the normal, less the binding that remains and the numerical drift of the total energy, of which a hot molecule, or one with atoms that weren't kicked, is charged only its rise's share. The binding comes from the slab and the fragment calculated apart, each neutral and as it stands. Kicks are tried until one that takes it off and one that doesn't lie within 6%. That assumes that a stronger kick never does less, which can fail where the atom runs into others or can take them with it. Where that seemed likely, a weaker kick was tried too.", "limits": "This is one site and one direction, and counts only the first flight. What leaves is taken to be neutral, and the electrons stay in their lowest state that was found. Their total spin is free to change, which a real flight may be too quick for, and would then cost more. There are no vibrations, which would spread the threshold, and no spin–orbit coupling, which would lower it for a heavy open-shell atom. It isn't the ion energy at which sputtering begins, since an ion passes on only part of its energy, and that has to be turned outwards.", "check_against_measurements": "Three thresholds in r²SCAN were checked against electron-beam damage. A threshold's largest part is the energy to free an atom, which was checked by 24 elements' cohesive energies, without zero-point or spin–orbit terms. In r²SCAN those are a mean of 0.36 eV (6%) off, and the differences between elements 0.51 eV (25%), of which 94% have the right sign. The three thresholds meet the marks that were set beforehand, and those differences miss theirs, of 20%. Neither check has a surface of this sort, so it's unchecked.", "slab": "Hf₃₆Cl₂₄O₆₀, over 131 Å². The slab was cut from the bulk crystal, with 3 trilayers, of which the lowest is held. Some of the top layer's O were each exchanged for two Cl, at places that were sought with the learned potential PET-MAD and ranked in r²SCAN+rVV10. Its back has the same ending, which is held too. Its Cl are crowded, as close as about 3 Å, so taking one off also releases strain. Its lattice is r²SCAN+rVV10's, from our DFT code. Its free atoms were relaxed in r²SCAN in VASP, to a largest force of 0.03 eV/Å.", "threshold_in_r²SCAN": {"eV": 22.2, "between_eV": [21.63, 22.82], "found": "as the middle of those two kicks, to within 2.7%", "the_Hf_leaves_just_above_it_as": "HfClO₂"}, "the_kicked_atoms": {"about": "In r²SCAN, before the kick. Bonds are judged by distance, up to 1.25 times the covalent radii's sum, but none is counted between a compound's cations, and only one for an H on a non-metal. Bader's charges scatter by about 0.1 e between like atoms.", "kicked_mass_Da": 213.9, "depth_of_the_Hf_under_the_highest_atom_Å": 2.3, "bonds_to_the_rest_Å": {"Hf–O": [1.98, 2.03, 2.06, 2.17, 2.31], "Hf–Cl": [2.72]}, "bonds_within_the_group_Å": {"Hf–Cl": [2.42]}, "in_the_way": "Going straight, a kicked Hf would pass 2.41 Å from Cl 110. They're 2.72 Å apart at rest, and their covalent radii sum to 2.77. So it probably has to squeeze past, and the threshold may not be a measure of its bonds alone.", "Bader_charges_e": {"the_kicked_Hf": 2.57, "the_whole_group": 1.91, "mean_of_the_atoms_that_hold_it": {"Cl": -0.65, "O": -1.28}}, "the_slab's_gap_on_these_k_points_eV": 3.66}, "frozen_removal_energy": {"about": "The energy to take the kicked atoms far away with every atom frozen, theirs and the slab's, as single points on the r²SCAN structure. The slab and the free atoms are each neutral, and each the lowest that a few starting spins led to. The other methods start from r²SCAN's electronic states, and only rVV10 has long-range dispersion. Nothing relaxes, so it's more than a desorption energy.", "eV": {"r²SCAN": 19.43, "r²SCAN+rVV10": 19.95, "PBEsol": 19.04, "RPBE": 16.7, "HSE06": 19.48}, "the_methods": "agree that it costs energy", "spread_eV": 3.25, "spread_%_of_r²SCAN's": 16.7, "moments_in_r²SCAN_μB": {"free HfCl": 1, "the slab that is left": 2.95}}, "trials_in_r²SCAN": [{"kick_eV": 21.63, "outcome": "the Hf turned back", "after_fs": 384, "steps_calculated": 142, "highest_rise_of_the_group's_centre_Å": 4.88, "drift_of_the_total_energy_%_of_the_kick": 3.9}, {"kick_eV": 22.82, "outcome": "HfClO₂ leaves", "after_fs": 353, "steps_calculated": 134, "highest_rise_of_the_group's_centre_Å": 6.48, "kinetic_energy_along_the_normal_eV": 1.29, "binding_that_remains_eV": 0.65, "spare_eV": 0.32, "gained_by_changes_of_spin_state_eV": 0.03, "drift_of_the_total_energy_%_of_the_kick": 2.6}, {"kick_eV": 24.43, "outcome": "HfClO₂ leaves", "after_fs": 275, "steps_calculated": 113, "highest_rise_of_the_group's_centre_Å": 6.41, "kinetic_energy_along_the_normal_eV": 2.85, "binding_that_remains_eV": 0.39, "spare_eV": 2.12, "gained_by_changes_of_spin_state_eV": 0.04, "drift_of_the_total_energy_%_of_the_kick": 2.2}, {"kick_eV": 27.5, "outcome": "HfClO₂ leaves", "after_fs": 206, "steps_calculated": 94, "highest_rise_of_the_group's_centre_Å": 6.15, "kinetic_energy_along_the_normal_eV": 5.84, "binding_that_remains_eV": 0.67, "spare_eV": 4.78, "gained_by_changes_of_spin_state_eV": 0.06, "drift_of_the_total_energy_%_of_the_kick": 2.0}], "the_slowest_flight_that_left": {"about": "In r²SCAN, after the kick of 22.82 eV. The rise, the kinetic energy and the pull are along the normal, for the centre of mass of the kicked atoms with any ligands that hung on them, less any that have broken away. Their moment is that within the PAW spheres, which hold only part of it.", "columns": ["fs", "rise_Å", "kinetic_energy_eV", "the_cell's_potential_energy_eV", "pull_back_eV_per_Å", "moment_μB"], "rows": [[13.02, 0.58, 21.29, 1.38, 4.45, 0.0], [23.43, 1.03, 19.01, 2.78, 5.6, 0.0], [36.77, 1.56, 15.82, 4.75, 6.52, 0.0], [51.66, 2.08, 12.15, 7.12, 7.25, 0.0], [67.17, 2.56, 8.73, 10.03, 7.01, 0.0], [85.72, 3.03, 5.72, 12.54, 5.48, 0.0], [109.73, 3.52, 3.7, 13.87, 3.37, 0.0], [139.9, 4.02, 2.77, 15.9, 0.43, 0.0], [172.9, 4.52, 2.27, 16.13, 1.8, 0.0], [211.9, 5.03, 1.59, 17.23, 2.02, 0.0], [259.9, 5.52, 1.07, 17.53, 0.77, 0.0], [307.9, 6.02, 1.27, 16.32, 0.59, 0.04]], "hardest_pull_eV_per_Å": 7.28, "at_a_rise_of_Å": 2.17, "as_HfClO₂_comes_clear": {"angle_from_the_normal_deg": 27, "kinetic_energy_of_its_sideways_motion_eV": 0.34, "kinetic_energy_of_its_rotation_and_vibration_eV": 0.55, "kinetic_energy_of_the_slab_eV": 4.89, "largest_move_of_an_atom_of_the_slab_Å": 1.28}}, "tests_of_the_method": {"The frozen removal energy in r²SCAN on a shifted 2×2 mesh": {"eV": 19.43, "difference_eV": 0.01, "difference_%": 0.0}}, "structure": {"about": "In Å, with atoms counted from 0.", "cell": [[11.87, 0.0, 0.0], [-4.945, 11.033, 0.0], [0.0, 0.0, 25.3]], "symbols": ["Cl", "Cl", "Cl", "Cl", "Cl", "Cl", "Cl", "Cl", "Cl", "Cl", "Cl", "Cl", "Hf", "Hf", "Hf", "O", "O", "O", "Hf", "Hf", "Hf", "O", "O", "O", "Hf", "Hf", "Hf", "O", "O", "O", "Hf", "Hf", "Hf", "O", "O", "O", "O", "O", "O", "O", "O", "O", "O", "O", "O", "O", "O", "O", "O", "O", "O", "Hf", "Hf", "Hf", "O", "O", "O", "Hf", "Hf", "Hf", "Hf", "Hf", "Hf", "O", "O", "O", "Hf", "Hf", "Hf", "O", "O", "O", "O", "O", "O", "O", "O", "O", "O", "O", "O", "O", "O", "O", "O", "O", "O", "Hf", "Hf", "Hf", "O", "O", "O", "Hf", "Hf", "Hf", "O", "O", "O", "Hf", "Hf", "Hf", "O", "O", "O", "Hf", "Hf", "Hf", "Cl", "Cl", "Cl", "Cl", "Cl", "Cl", "Cl", "Cl", "Cl", "Cl", "Cl", "Cl"], "positions": [[5.172, 9.465, 2.0], [4.512, 2.11, 2.0], [-1.092, 5.788, 2.001], [5.913, 6.187, 2.468], [-0.351, 2.509, 2.469], [0.31, 9.863, 2.469], [7.944, 3.608, 2.684], [-3.265, 10.963, 2.684], [2.34, 7.286, 2.684], [-3.322, 7.982, 2.99], [2.283, 4.305, 2.99], [7.888, 0.628, 2.99], [3.989, 6.012, 4.177], [9.594, 2.335, 4.177], [-1.616, 9.69, 4.177], [4.785, 4.146, 4.191], [10.39, 0.469, 4.192], [-0.821, 7.824, 4.192], [3.752, 2.41, 4.281], [4.412, 9.765, 4.281], [-1.853, 6.087, 4.281], [4.139, 0.48, 4.472], [4.799, 7.835, 4.473], [-1.466, 4.158, 4.473], [6.784, 7.429, 4.666], [0.519, 3.752, 4.666], [6.124, 0.074, 4.667], [2.44, 9.406, 4.759], [1.78, 2.051, 4.759], [8.045, 5.728, 4.76], [1.112, 7.775, 4.874], [6.717, 4.098, 4.874], [0.452, 0.42, 4.874], [0.29, 5.77, 5.122], [6.556, 9.447, 5.122], [5.896, 2.092, 5.122], [-0.585, 2.196, 5.509], [5.68, 5.873, 5.509], [0.076, 9.551, 5.509], [2.778, 6.569, 5.671], [8.383, 2.891, 5.671], [-2.828, 10.246, 5.671], [3.759, 2.913, 6.388], [4.419, 10.268, 6.388], [-1.846, 6.59, 6.388], [7.28, 7.544, 6.746], [1.015, 3.867, 6.746], [6.62, 0.189, 6.746], [0.235, 0.289, 6.978], [0.895, 7.644, 6.978], [6.5, 3.966, 6.978], [5.435, 2.033, 7.279], [6.095, 9.388, 7.279], [-0.17, 5.71, 7.279], [-1.411, 4.086, 7.462], [4.194, 0.408, 7.462], [4.854, 7.763, 7.463], [0.386, 9.67, 7.616], [5.991, 5.993, 7.616], [-0.275, 2.315, 7.616], [2.926, 7.151, 7.663], [8.531, 3.473, 7.663], [-2.679, 10.828, 7.663], [4.065, 5.369, 7.818], [-1.54, 9.046, 7.818], [9.67, 1.691, 7.818], [2.829, 3.737, 7.979], [8.434, 0.059, 7.979], [-2.776, 7.414, 7.979], [1.752, 1.819, 8.292], [8.017, 5.497, 8.292], [2.412, 9.174, 8.292], [-3.972, 9.262, 8.51], [1.633, 5.585, 8.51], [7.238, 1.907, 8.51], [4.501, 2.855, 8.872], [5.162, 10.21, 8.872], [-1.104, 6.532, 8.873], [0.526, 10.232, 9.638], [6.131, 6.555, 9.638], [-0.135, 2.877, 9.638], [-2.377, 10.934, 9.743], [8.834, 3.579, 9.744], [3.228, 7.256, 9.743], [-3.237, 7.356, 10.138], [2.368, 3.678, 10.138], [7.974, 0.001, 10.138], [2.203, 9.029, 10.4], [7.808, 5.352, 10.4], [1.543, 1.674, 10.4], [6.471, 3.735, 10.518], [0.866, 7.412, 10.519], [0.206, 0.057, 10.519], [-3.482, 9.379, 10.56], [2.123, 5.701, 10.559], [7.728, 2.024, 10.56], [4.098, 5.297, 10.821], [9.703, 1.619, 10.821], [-1.507, 8.975, 10.821], [4.493, 3.368, 10.985], [5.153, 10.723, 10.985], [-1.113, 7.045, 10.985], [3.465, 1.625, 11.084], [4.125, 8.98, 11.084], [-2.141, 5.302, 11.085], [-0.704, 10.792, 11.123], [4.901, 7.115, 11.123], [-1.364, 3.437, 11.123], [6.64, 8.822, 12.243], [0.375, 5.144, 12.243], [5.98, 1.467, 12.243], [0.315, 2.178, 12.59], [0.975, 9.534, 12.59], [6.58, 5.856, 12.59], [-2.61, 10.618, 12.807], [2.995, 6.941, 12.807], [8.6, 3.263, 12.808], [3.791, 3.652, 13.28], [-1.811, 7.33, 13.281], [4.452, 11.007, 13.28]], "held_atoms": [0, 1, 2, 3, 4, 5, 6, 7, 8, 9, 10, 11, 12, 13, 14, 15, 16, 17, 18, 19, 20, 21, 22, 23, 24, 25, 26, 27, 28, 29, 30, 31, 32, 33, 34, 35, 36, 37, 38, 39, 40, 41], "kicked_atoms": [99, 117], "direction_of_the_kick": [0, 0, 1], "moves_of_over_0.2_Å_by_the_end_of_the_trial_at_22.82_eV": {"O 54": [0.01, 0.0, 0.2], "Hf 66": [0.03, 0.08, 0.25], "O 71": [0.17, -0.11, 0.09], "O 78": [0.03, -0.26, -0.12], "O 80": [-0.09, 0.0, 0.24], "O 81": [0.04, 0.26, 0.06], "O 83": [0.16, -0.43, 0.12], "O 85": [-0.12, -0.02, 0.25], "O 90": [0.11, 0.17, -0.05], "O 91": [0.07, -0.02, 0.2], "O 92": [-0.1, 0.03, 0.19], "Hf 94": [-0.02, -0.16, 0.24], "Hf 95": [-0.19, 0.22, -0.02], "O 96": [-2.25, -0.59, 5.59], "Hf 99": [-1.43, 0.88, 6.7], "Hf 100": [-0.19, -0.05, 0.18], "Hf 101": [0.09, -0.05, 0.23], "O 102": [0.08, 1.08, 5.89], "O 103": [-0.04, -0.2, 0.24], "O 104": [0.12, -0.05, 0.19], "Hf 105": [-0.05, -0.05, -0.27], "Hf 106": [0.06, -0.2, 0.06], "Hf 107": [-0.06, -0.14, 0.36], "Cl 109": [0.04, 0.06, 0.4], "Cl 110": [-0.68, 0.52, -0.38], "Cl 111": [-0.05, -0.05, 0.24], "Cl 112": [-0.28, 0.51, 0.01], "Cl 114": [0.13, 0.52, -0.15], "Cl 115": [0.45, -1.2, 0.03], "Cl 116": [-0.21, -0.15, 0.14], "Cl 117": [1.54, 1.3, 5.34], "Cl 118": [-0.29, 0.17, 0.0], "Cl 119": [-0.14, -0.21, 0.17]}}, "run_times": ["r²SCAN relaxation in VASP (120 atoms): 1,128 s on 32 vCPUs (AMD EPYC).", "single point in VASP (r²SCAN), 7 runs (116 to 120 atoms): 141 to 1,856 s each on 32 vCPUs (AMD EPYC, Intel Xeon).", "single points of a free atom or molecule in VASP, in several spin states (r²SCAN), 4 runs (2 to 4 atoms): 231 to 382 s each on 16 vCPUs (AMD EPYC, Intel Xeon).", "a leg of a r²SCAN trajectory in VASP, 16 runs (120 atoms): 1,558 to 7,176 s each on 32 vCPUs (AMD EPYC, Intel Xeon).", "single points in VASP (r²SCAN, r²SCAN+rVV10, PBEsol, RPBE), 2 runs (118 to 120 atoms): 327 to 1,391 s each on 32 vCPUs (AMD EPYC, Intel Xeon).", "single points of a free atom or molecule in VASP, in several spin states (r²SCAN, r²SCAN+rVV10, PBEsol, RPBE) (2 atoms): 187 s on 16 vCPUs (AMD EPYC).", "r²SCAN single point in VASP, with Bader's charges by critic2 (120 atoms): 164 s on 32 vCPUs (AMD EPYC).", "single points in VASP (r²SCAN, HSE06), 2 runs (118 to 120 atoms): 1,185 to 4,384 s each on 32 vCPUs (AMD EPYC, Intel Xeon).", "single points of a free atom or molecule in VASP, in several spin states (r²SCAN, HSE06) (2 atoms): 321 s on 16 vCPUs (AMD EPYC)."]}